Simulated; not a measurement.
{"formula": "Ge", "space_group": "Fd-3m", "property": "point defect", "of": {"defect": "Ni on Ge's site"}, "method": {"name": "r²SCAN supercell at one k-point, searched from several starting structures in PBEsol, corrected for its size, and set against HSE06's band edges, with the energies of the states that are stable or nearly so from a larger supercell of 128 atoms", "program": "VASP 6.6.1, with our DFT code for the band edges and the permittivity, and pydefect 0.10.1 for the correction", "known_error": "Twenty-nine levels of Ti to Cu, nearly all in tetrahedral semiconductors, were 0.2 eV from measured ones on average, but both in gaps of over 3.5 eV were 0.8 too high; formation energies were 0.5 eV off for Schottky and Frenkel pairs, nearly all in halides, and a like calculation of neutral oxygen vacancies was 0.8 eV off; those tests had no larger supercell. This method failed a later check on impurities in Ge, which was that check's only host with a gap under 1 eV. It missed 7 of 21 measured levels, and we allowed at most a fifth. With each missed one put at a band edge, it was off by 24% of the gap on average, and a guess of mid-gap by 23%. That leaves out 9 more, which it hadn't settled or hadn't been run for. This method failed a later check on 3d metals on a host atom's site, though it would have passed without the cases in Ge. It missed 8 of 35 measured levels, and we allowed at most a fifth. With each missed one put at a band edge, it was off by 19% of the gap on average, and a guess of mid-gap by 23%. That leaves out 10 more, which it hadn't been run for. Of the 19 in hosts other than Ge it missed 1, and was off by 10%, against that guess's 24%."}, "caution": "Some of these results are doubtful; see the notes after them.", "structure": {"origin_choice": 2, "cell": {"a": 5.673}, "sites": [["Ge", "8a", 0.125, 0.125, 0.125]], "relaxed_in": "r²SCAN", "starting_structure": "a measured one from the Crystallography Open Database"}, "values": {"host_band_gap_eV": 0.77, "stable_charges": [0, -1, -2], "further_charges_may_be_stable": true, "transition_levels": [{"charges": "0/-1", "above_valence_band_eV": 0.27, "below_conduction_band_eV": 0.5}, {"charges": "-1/-2", "above_valence_band_eV": 0.58, "below_conduction_band_eV": 0.19}], "formation_energy_with_fermi_level_at_valence_band_top_eV": {"0": 1.66, "-1": 1.92, "-2": 2.5, "-3": 3.57}, "formation_energy_with_fermi_level_in_mid_gap_eV": 1.54, "growth_for_these_energies": {"favours_the_defect": "most", "chemical_potentials_from_elements_at_0_K_eV": {"Ni": -0.53, "Ge": 0.0}, "in_equilibrium_with": ["solid NiGe from the Materials Project"]}, "unpaired_electrons": {"0": 0, "-1": 1, "-2": 0}, "capture_of_a_carrier": {"charge_before": 0, "captures": "electron", "zero_phonon_line_eV": 0.5, "relaxation_energy_eV": 0.14, "mean_phonon_energy_meV": 22, "huang_rhys_factor": 6.4, "classical_barrier_to_nonradiative_capture_eV": 0.22, "emission_peak_if_radiative_eV": 0.36, "emission_width_at_300_K_eV": 0.21}}, "measured": ["Measured on Ge (Fd-3m): defect level above the valence band 0.25 eV (single crystal, for Ni, acceptor, low concentration).", "Measured on Ge (Fd-3m): defect level above the valence band 0.22 eV (for Ni, double acceptor, first ionization level).", "Measured on Ge (Fd-3m): defect level above the valence band 0.23 eV (for Ni, acceptor).", "Measured on Ge (Fd-3m): defect level above the valence band 0.22 eV (for Ni, double acceptor, first ionization).", "Measured on Ge (Fd-3m): defect level above the valence band 0.2 eV (for Ni, acceptor, A- state).", "Measured on Ge (Fd-3m): defect level below the conduction band 0.3 eV (for Ni, acceptor).", "Measured on Ge (Fd-3m): defect level below the conduction band 0.3 eV (for Ni, second acceptor, -/2-, substitutional).", "Measured on Ge (Fd-3m): defect level below the conduction band 0.303 eV (for Ni, double acceptor, substitutional, -/2-, DLTS).", "Measured on Ge (Fd-3m): defect level below the conduction band 0.31 eV (for Ni, acceptor).", "Measured on Ge (Fd-3m): defect level below the conduction band 0.299 eV (for Ni, substitutional double acceptor, -/2-, n-type, Arrhenius activation energy, DLTS)."], "ground_state": {"method": "r²SCAN", "program": "our DFT code", "energy_above_hull_meV_per_atom": 0, "magnetic_order": "none"}, "notes_on_the_results": {"notes": ["Charges from 0 to −4 were calculated, in a supercell of 54 atoms whose images lie 12.0 Å apart. There, at one mean-value k-point, away from Γ, VASP relaxed 23 defect structures with PBEsol, and then, with r²SCAN, the best at each charge that the defect held. A relaxation stops, often at its first step in the second functional, once it is predicted to gain under 4 meV more in the first or 8 meV in the second, and that gain is counted. One that runs out of steps may have up to 50 meV left. The size correction (after Kumagai and Oba) uses a static permittivity of 17.5. Across a direct gap of only 0.37 eV that permittivity may be too large, and so the correction too small.", "Aligned by the mean electrostatic potential, HSE06's valence-band top lies 0.12 eV below r²SCAN's, and its conduction-band bottom 0.24 eV above r²SCAN's, whose gap is 0.41 eV with the supercell's settings. Unless it is said below, a deep level stays put while those edges move, so its depth changes by that edge's shift.", "With r²SCAN, VASP also relaxed the states that are stable or nearly so in a larger supercell, of 128 atoms whose images lie 16.0 Å apart, and corrected them likewise. That changed their energies by +0.09 eV at 0, +0.17 eV at −1 and +0.22 eV at −2. The results include those changes, while the structures, the relaxation that follows a capture and any other state's energy are the first cell's. Counting from the valence-band top, the first cell alone gave (0/−1) at 0.19 eV; (−1/−2) at 0.52 eV. A still larger cell might move the formation energy by up to as much again, either way.", "At a charge of −2, it has 4 Ge at 2.23 Å, where Ge had 4 Ge at 2.46 Å. At a charge of −1, with one unpaired electron and 57% of the atoms' spin on one Ni, it has 4 Ge at 2.24 to 2.29 Å, where Ge had 4 Ge at 2.46 Å. At a charge of 0, it has 4 Ge at 2.25 to 2.32 Å, where Ge had 4 Ge at 2.46 Å.", "These energies put the crystal 1 meV per atom above its competing phases of other formulas, which is within the functional's error, so it is taken as level with them, which narrows the chemical potentials' range or fixes them.", "At a charge of 0 the defect can capture an electron from the conduction-band bottom, which frees 0.50 eV. The atoms then move, by 2.8 amu^½ Å in mass-weighted distance, and give 0.14 eV to phonons, so the emission peaks at 0.36 eV. By the forces that set off that motion, the phonons' mean energy is 22 meV, and so the Huang–Rhys factor is 6.4. That makes the band 0.13 eV wide at half its height in the cold, and 0.21 eV at 300 K. The two states' parabolas cross 0.22 eV up, which is the classical barrier to capture without light. Any error in HSE06's gap passes into these energies. Stiff modes rule the phonons' mean energy, so the Huang–Rhys factor is a lower bound. This isn't the light of a transition within Ni's own d or f shells, which wasn't calculated. In our tests in GaN, this method's emission peaks were 0.15 to 0.9 eV too low.", "Where Ni has a partly filled d or f shell, its levels are less sure, since r²SCAN misplaces such a shell. No run was made at a positive charge, since the search stops where PBEsol shows no level of the defect's own for more holes, so such a state isn't ruled out. That near the conduction-band bottom, and at so high a charge, (−1/−2) may not lie in the gap at all, given the error of the correction for the cell's size.", "These numbers aren't settled, and are only for information. With the Fermi level at the valence-band top, the formation energy came out at 4.74 eV at a charge of −4.", "At a charge of −3, where it isn't stable, the last carriers may be the band's own, which only so small a cell holds near the defect. The level (−1/−2) lies inside r²SCAN's own conduction band, and would leave the gap if it moved with that edge to HSE06's. Only the nearest neighbours are listed, so longer bonds may be left out.", "The remaining notes are on the crystal's structure and ground state.", "In r²SCAN, a gap as narrow as this crystal's is often half the real one, or less."]}, "run_times": {"this_property": ["Our DFT code, r²SCAN single point (2 atoms, 6×6×6 k-mesh): 4 s on 4 vCPUs (Intel Xeon).", "Our DFT code, HSE06 single point with band energies (2 atoms, 7×7×7 k-mesh, bands at 3 k-points): 10 s on 16 vCPUs (AMD EPYC).", "Our DFT code, r²SCAN single point with band energies (2 atoms, 7×7×7 k-mesh, bands at 4 k-points): 5 s on 4 vCPUs (Intel Xeon).", "Our DFT code, r²SCAN DFPT Γ-point phonons, permittivity and Born charges with their ground state (2 atoms, 9×9×9 k-mesh, 9×9×9 k-mesh for the density and further k-points of its own for the field's response): 20 s on 4 vCPUs (Intel Xeon).", "pydefect, finite-size charge corrections, 28 runs: 2 to 3 s each on 4 vCPUs, summing to 63 s.", "Its runs, timed or not, include those on the perfect crystal, and any on an element, but not those behind its hull of competing phases."]}}